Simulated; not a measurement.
{"formula": "Nb3Si", "space_group": "I-4", "property": "dilute substitutional solute", "of": {"solute": "Ga"}, "method": {"name": "r²SCAN supercell, relaxed in a fixed cell and corrected for its strain", "program": "dft", "known_error": "In pure non-magnetic metals, plain r²SCAN missed 22 measured heats of solution by 0.13 eV on average and up to 0.5, 32 changes of volume by 0.6 Å³ and up to 3.8, with transition metals' the worst, and 18 bindings with a vacancy by 0.07 eV and up to 0.2, and all three heats at saturation were 0.3 to 0.7 eV too high; no compound was checked."}, "notes": ["One atom of Ga took the place of one of Si or Nb in a supercell of 48 atoms that repeats every 10.3 Å, and the atoms were relaxed in the fixed cell. Each of four unlike sites was calculated.", "An element's sites are numbered in the order in which the structure lists them."], "caution": "The crystal's structure or ground state is in some doubt; see the notes after the results.", "values": {"replaces": "Si", "heat_of_solution_from_its_element_eV": -0.92, "chemical_potential_of_the_replaced_atom_for_that_heat_from_its_element_eV": -1.97, "heat_of_solution_at_saturation_eV": 0.41, "change_of_volume_Å3_per_solute_atom": 2.1}, "structure": {"cell": {"a": 10.292, "c": 5.147}, "sites": [["Nb", "8g", 0.014, 0.143, 0.2356], ["Nb", "8g", 0.0822, 0.5968, 0.0124], ["Nb", "8g", 0.1926, 0.7165, 0.4961], ["Si", "8g", 0.0263, 0.2086, 0.7323]], "relaxed_in": "r²SCAN", "starting_structure": "a calculated one from the Materials Project"}, "ground_state": {"method": "r²SCAN", "program": "dft", "energy_above_hull_meV_per_atom": 47, "magnetic_order": "none"}, "notes_on_the_results": {"notes": ["Its heat of solution on Si is −0.92 eV, counted from α-Ga (space group Cmce), so dissolving it gives off heat. By these energies the host lies above a mixture of other phases, and so can't grow in equilibrium. The conditions that those would set stand in for its growth, with a chemical potential, counted from the element at 0 K, of −1.97 eV for Si. The heat would be 0.16 eV on Nb3, 0.45 eV on Nb2 and 0.93 eV on Nb1. At saturation the heat on Si is 0.41 eV, with chemical potentials, counted from the elements at 0 K, of −1.33 eV for Ga and −1.97 eV for Si, in equilibrium with solid Nb₅Si₃ from the Materials Project and solid Nb₅GaSi₂ from Alexandria. That heat depends on how stable solid Nb₅GaSi₂ really is, for which only a predicted structure was used. The higher the heat at saturation, the less dissolves. The host lies 47 meV per atom above its competing phases of other formulas, and is taken as level with them for the chemical potentials, which is a convention: setting them by the host and some of those phases could move a heat by many times that much.", "With the Ga on Si, relaxing moves the nearest atoms: 9 Nb by 0.03 Å outwards on average. The Ga ends 0.02 Å off the site, and as nearest neighbours has 9 Nb at 2.64 to 2.94 Å. By the cell's stress and the host's bulk modulus, each atom of Ga would swell the crystal by 2.1 Å³, or 12% of a mean atom's volume. This state has no moments, and no run started with one on the solute.", "On Nb3 the Ga would change the volume by −3.2 Å³, and has 3 Si at 2.59 to 3.29 Å and 10 Nb at 2.81 to 3.14 Å. On Nb2 it would change the volume by −2.2 Å³, and has 2 Si at 2.62 to 2.89 Å and 7 Nb at 2.72 to 3.11 Å. On Nb1 it would change the volume by −1.7 Å³, and has 4 Si at 2.63 to 2.80 Å and 6 Nb at 2.84 to 3.05 Å.", "No site between the atoms was calculated. Each cell was relaxed again after the Ga had been pushed 0.3 Å off its place, so that no symmetry could hold it. That gained no more than 0.02 eV. A lower form may still have been missed. Zero-point motion and the entropy of vibrations are left out.", "The remaining notes are on the crystal's structure and ground state.", "Another structure of this formula, a measured one (COD 2106741) in space group P4_2/n, lies 36 meV per atom below the crystal."]}, "run_times": {"this_property": ["Choice of a supercell: 2 s on 16 vCPUs (AMD EPYC).", "r²SCAN single point (16 atoms, 600 k-points): 64 s on 16 vCPUs (AMD EPYC).", "r²SCAN single point, 10 runs: from 50 s (16 atoms, 600 k-points) to 5.5 min (48 atoms, 200 k-points) on 16 vCPUs, summing to 23 min.", "r²SCAN relaxation in a fixed cell, 12 runs (48 atoms, 3×3×3 k-mesh): from 38 s (5 steps) to 65 s (6 steps) on 16 vCPUs (AMD EPYC), summing to 11 min.", "Together these used 9.2 vCPU-hours.", "Its runs, timed or not, include those on the perfect crystal, but not any shared ones behind its elements' energies and its competing phases."]}}